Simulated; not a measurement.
{"formula": "MnNi4Sb", "space_group": "C2/m", "property": "orbital make-up of the electronic states", "method": {"name": "r²SCAN, with Löwdin's projections of the states", "program": "our DFT code", "known_error": "In our tests on 61 crystals, our DFT code and VASP agreed within 0.05 eV on a centre and 1 point on a share nine times in ten, but another choice of orbitals often changes a share by 10 to 60% of itself, and typically moves a centre by 0.1 eV, or by 0.3 for an early metal's d and 0.7 for a metal's p."}, "notes": ["Our DFT code projects the states on free atoms' orbitals, made orthogonal by Löwdin's method, and our own script averages over energy, so counts and shares are approximate.", "A shell's centre is the mean energy of the middle 80% of its filled states, over all its element's atoms, and its marks are the means around their 10% and 90% points. Its count includes its share of the bonds, so a formally empty shell has one too.", "Energies are from the Fermi level, and states are counted down to −12 eV, or −17 for Sb 5s and Sb 5p. A shell may have gaps between its marks, so its centre is a mean and needn't be a level. Weight in a distant band can pull a mark far out, and the centre too.", "Densities of states are of both spins, and are converged to about 5%, except beside narrow peaks and in dips. Those at the Fermi level are averaged over about 0.1 eV, so beside a steep edge they take in its tail.", "The rest of the states lies in shells that aren't named, such as most elements' outer s, or in no orbital, as between the atoms. Most metals' empty p shells aren't projected on, so their neighbours' counts and shares take in part of that weight.", "These states are calculated without spin–orbit coupling, which would split Sb 5p.", "The remaining notes are on the crystal's structure and ground state.", "r²SCAN can give a metal moments that are too large, or that the real one lacks, and can choose the wrong order."], "values": {"filled_shells": {"Mn 3d": {"electrons_per_atom": 5.7, "centre_eV": -3.09, "lower_mark_eV": -4.8, "upper_mark_eV": -1.2}, "Ni 3d": {"electrons_per_atom": 8.9, "centre_eV": -2.0, "lower_mark_eV": -3.8, "upper_mark_eV": -0.7}, "Sb 5s": {"electrons_per_atom": 1.6, "centre_eV": -11.05, "lower_mark_eV": -12.5, "upper_mark_eV": -4.9}, "Sb 5p": {"electrons_per_atom": 3.7, "centre_eV": -5.25, "lower_mark_eV": -7.4, "upper_mark_eV": -1.9}}, "states_at_the_fermi_level_per_eV_per_atom": 0.5, "mean_states_per_eV_per_atom_in_ranges_from_the_fermi_level": {"−1.5 to 0 eV": 1.6, "−0.3 to 0 eV": 0.48, "0 to 0.3 eV": 0.67, "0 to 1.5 eV": 0.52}, "shares_at_the_fermi_level_percent": {"Ni 3d": 67, "Mn 3d": 10, "Sb 5p": 9, "Sb 5s": 2, "the rest": 12}, "states_at_the_fermi_level_per_eV_per_atom_of_its_element": {"Mn 3d": 0.31, "Ni 3d": 0.5, "Sb 5s": 0.065, "Sb 5p": 0.27}}, "structure": {"cell": {"a": 8.127, "b": 3.558, "c": 5.444, "beta": 108.17}, "sites": [["Mn", "2a", 0, 0, 0], ["Ni", "4i", 0.3307, 0, 0.1528], ["Ni", "4i", 0.3331, 0, 0.682], ["Sb", "2c", 0, 0, 0.5]], "relaxed_in": "r²SCAN", "starting_structure": "a calculated one from the Alexandria database"}, "ground_state": {"method": "r²SCAN", "program": "our DFT code", "energy_above_hull_meV_per_atom": 104, "magnetic_order": "antiferromagnetic"}, "notes_on_the_results": {"notes": ["Within 1.5 eV of the Fermi level the density of states, per eV and atom and averaged over about 0.1 eV, is highest (2.47) at −0.80 eV. Within 1.5 eV of the Fermi level it is lowest (0.35) at +1.00 eV."]}, "run_times": {"this_property": ["Our DFT code, r²SCAN single point with density of states (12 atoms, 350 k-points, 2,106-point k-mesh for the density of states, spin-polarised): 2.6 min on 16 vCPUs (AMD EPYC)."]}}